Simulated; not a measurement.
{"film": "amorphous In–Zn oxide (In:Zn = 2:1)", "defect": "an oxygen vacancy", "method": "Plane-wave PAW DFT in VASP 6.6.1, with the potentials In_d, Ga_d_GW, Zn, O and H, at 450 eV, in a periodic amorphous cell of about 72 metal atoms, made self-consistent at the one k-point (¼, ¼, ¼). Each run begins with a rough one in PBEsol, which in a charged cell gives a BRMIX warning, as it starts from neutral atoms. Every run is a single point at a structure that r²SCAN relaxed in our DFT code, in a cell that a learned potential had quenched. A defect's structure is a minimum from a search about one site. It needn't be the lowest there, nor its charge the stable one. The cell has one defect for about 100 O, and a uniform background cancels any charge. Its O are matched to the perfect film's by the least movement, which also names any vacant site, and a distance from the defect is from the nearest of that site and its H. r²SCAN and LAK are meta-GGAs, and HSE06 is a screened hybrid. A shift is a core electron's binding energy, as XPS sees it, less its element's mean in the perfect cell. An initial-state shift has no hole, and is that of the depth of r²SCAN's 1s level, for the metals too. A shift with the hole comes from the cost in total energy of taking an electron from one atom's O 1s, In 3d, Ga 2p or Zn 2p shell and out of the cell, while the valence electrons relax, without spin, and the atoms and the other core electrons are held. That cost less the 1s level's depth is set against its mean over eight O, or two atoms of that metal, drawn at random from the perfect cell, and the difference is added to the initial-state shift. A defect's cell is aligned with the perfect one on the levels of the half of the atoms that lie furthest from the defect. The atoms described are any hydroxyl's O, the nearest metal to any H on metal and, where electrons are trapped, the nearby metal or pair of metals whose spheres gain most s electrons in r²SCAN. Beside an H, those must also match the metals that hold the electrons in our DFT code. If that leaves no O or no metal, the most changed one is added, which is that within 4 Å whose 1s level the defect moves most, up or down. In, Ga and Zn count as bonded to O within 2.65, 2.35 and 2.5 Å, and to H within 2.45, 2.2 and 2.25, and H to O within 1.3.", "film's_making": "The film is modelled by 8 cubic, periodic and stoichiometric cells of 168 atoms, with no surface and no hydrogen of their own. A learned potential cooled each from a melt, at 30 K/ps from 1,900 to 700 K, at no pressure. Most compositions were cooled more slowly, but those like this one then tend to crystallise. r²SCAN relaxed the cells to zero pressure, though a cube keeps a shear stress of about 1 GPa, and aged them: it put a vacancy (neutral, and +2) or a proton at each O, or a hydride beside each metal atom, relaxed, undid that and relaxed again, and kept any form that was over 0.04 eV lower with no O–O or metal–metal bond. A wider search can still find lower ones. A sputtered or ALD film isn't made so, and its structure may differ.", "known_errors": "An initial-state shift can have the wrong sign beside a defect: in our first 450 or so defects, r²SCAN's hole added 0.4 to 1.0 eV at a hydroxyl, and took 0.3 to 1.0 eV from a metal with trapped electrons, 0.2 ± 0.1 from a hydride's metal and 0.1 ± 0.2 from an O beside a vacancy. Beside a charged defect that was alone, with no free carriers, the shifts would be roughly 0.2 eV higher for each positive charge and lower for each negative one, which can be 100% of them, and that isn't added. The few drawn atoms leave the zero of the shifts with a hole unsure by about 0.04 eV, or 8% of a shift of 0.5 eV. In five defects' cells, a cutoff of 600 eV or four k-points moved r²SCAN's shifts by at most 0.01 eV, or 2% of their mean size. Between gases, such shifts were within about 5% of those of PySCF with all electrons, though each metal had only two or three gases. No larger cell was tried, and no second code has repeated a film.", "lab_check": "Against hydroxyls' measured O 1s shifts in eight crystalline hydroxides and oxyhydroxides, r²SCAN's were 14% (0.16 eV) off on average, mostly too small, which passes our bar of 25%. LAK's and HSE06's were 12% off. In amorphous InGaZnO₄, ZnGa₂O₄ and ZnAl₂O₄, seven separations of O 1s from a metal's line, less the same in that metal's own oxide, were 92% (0.23 eV) off in r²SCAN, which misses that bar, though the sources themselves scatter by 0.1 to 0.3 eV. The shifts of metal–metal bonds in GaSe and InSe had the right sign and were 33% too small, but are too few for a test. No shift at a vacancy or a hydride was checked.", "series": "XPS shifts: oxygen vacancies in amorphous In–Zn oxide (In:Zn = 2:1)", "cell": {"name": "cell 3, site 115", "atoms_with_no_defect": "In48 Zn24 O96", "side_Å": 13.03, "film's_density_g/cm³": 6.48}, "charge": "0", "metals_about_the_vacant_site_in_the_perfect_film": "In3Zn", "atoms_within_4_Å_of_the_defect_or_described_below,_by_their_numbers_in_this_cell,_xyz_in_Å": "the vacant site: 0.00 0.00 0.00; Zn 53: 0.79 -0.51 -1.50; In 36: -1.60 0.25 -0.88; O 130: 2.00 1.07 -0.60; O 122: -0.74 0.63 2.18; In 33: 0.83 -0.81 2.16; In 10: 0.45 2.71 -0.06; O 110: -1.65 2.32 -0.11; O 82: -0.18 -2.58 1.34; O 75: -2.73 -1.17 0.12; O 80: 1.97 -2.09 -1.37; O 149: 1.11 -0.42 -3.45; O 156: 0.69 3.05 -2.10; O 126: 1.35 3.06 1.77; O 114: 2.71 -1.68 2.05; Zn 52: -0.03 2.27 3.08; Zn 66: 2.94 -2.50 0.23; O 88: -2.99 0.81 -2.40; O 93: 1.74 0.79 3.50; In 30: -1.93 -0.53 3.46", "about_this_form": ["In r²SCAN this form's highest filled level lies 0.3 to 0.7 eV under the conduction edge. "], "atoms": [{"line": "O 1s of atom 126", "is": "the most changed O within 4 Å", "neighbours_(and_how_many_O_each_metal_has)": "Zn at 2.05 Å (5 O), In at 2.07 Å (5 O), In at 2.20 Å (5 O), In at 2.38 Å (6 O)", "from_the_defect_Å": 3.78, "in_the_perfect_film": "In at 2.09 Å (5 O), In at 2.10 Å (5 O), Zn at 2.11 Å (5 O), In at 2.20 Å (5 O)", "moved_from_there_Å": 0.29, "initial-state_shift_in_r²SCAN_eV": 0.24, "of_which_the_change_from_the_perfect_film_eV": -0.48, "shift_with_the_hole_eV": {"r²SCAN": 0.15, "LAK": 0.15, "HSE06": 0.16}}, {"line": "In 3d of atom 36", "is": "a metal with a share of the trapped electrons", "neighbours": "O at 2.07, 2.14 and 2.22 Å; nearest metal Zn at 2.58 Å", "from_the_defect_Å": 1.84, "in_the_perfect_film": "O at 2.05, 2.07, 2.15, 2.20 and 2.23 Å; nearest metal In at 3.18 Å", "moved_from_there_Å": 0.65, "s_electrons_gained_in_r²SCAN": 0.15, "initial-state_shift_in_r²SCAN_eV": -0.01, "of_which_the_change_from_the_perfect_film_eV": 0.09, "shift_with_the_hole_eV": {"r²SCAN": -0.55, "LAK": -0.57, "HSE06": -0.58}}, {"line": "Zn 2p of atom 53", "is": "a metal with a share of the trapped electrons", "neighbours": "O at 1.98, 1.98 and 2.18 Å; nearest metal In at 2.58 Å", "from_the_defect_Å": 1.77, "in_the_perfect_film": "O at 1.91, 1.93, 1.93 and 2.22 Å; nearest metal Zn at 2.91 Å", "moved_from_there_Å": 0.28, "s_electrons_gained_in_r²SCAN": 0.05, "initial-state_shift_in_r²SCAN_eV": 0.67, "of_which_the_change_from_the_perfect_film_eV": 0.14, "shift_with_the_hole_eV": {"r²SCAN": 0.12, "LAK": 0.07, "HSE06": 0.05}}], "other_atoms_within_4_Å": {"columns": "the atom (and its neighbours), its distance from the defect in Å, its initial-state shift in r²SCAN, and the change in that from the perfect film, in eV", "rows": ["O 130 (In3Zn) 2.34 0.41 0.07", "O 122 (In2Zn) 2.39 0.06 0.20", "In 33 (5 O) 2.45 0.26 -0.19", "In 10 (5 O) 2.74 0.54 0.27", "O 110 (In4) 2.85 0.28 0.12", "O 82 (In2Zn) 2.91 -0.53 -0.12", "O 75 (In3) 2.97 -0.55 -0.15", "O 80 (Zn4) 3.18 0.30 -0.11", "O 149 (InZn2) 3.65 -0.19 -0.24", "O 156 (In3) 3.77 -0.35 -0.10", "O 114 (In2Zn2) 3.79 0.01 -0.01", "Zn 52 (5 O) 3.82 -0.20 -0.03", "Zn 66 (4 O) 3.87 -0.30 -0.07", "O 88 (In4, was In3) 3.92 -0.16 0.09", "O 93 (In3Zn) 3.99 -0.20 -0.43", "In 30 (5 O) 4.00 -0.08 0.21"]}, "initial-state_shifts_in_r²SCAN_of_the_cell's_95_O": {"mean_change_from_the_perfect_film_of_the_12_within_4_Å_eV": -0.1, "greatest_eV": {"here": 0.71, "at_the_same_sites_in_the_perfect_film": 0.72}, "number_over_+0.8_eV": {"here": 0, "at_the_same_sites_in_the_perfect_film": 0}}, "mean_seconds_for_one_hole_on_16_vCPUs,_with_the_last_two_starting_from_r²SCAN's_orbitals": {"the start in PBEsol": 199, "r²SCAN": 421, "LAK": 449, "HSE06": 2010}, "run_times": ["r²SCAN ground state, with core levels and field gradients, in VASP, 2 runs (167 to 168 atoms): 619 to 779 s each on 16 vCPUs (AMD EPYC, Intel Xeon).", "single points with a core hole in r²SCAN, then LAK, then HSE06, in VASP, 3 runs (167 atoms): 2,311 to 3,539 s each on 16 vCPUs (AMD EPYC, Intel Xeon).", "LAK ground state, with core levels and field gradients, in VASP (167 atoms): 543 s on 16 vCPUs (Intel Xeon).", "HSE06 ground state, with core levels and field gradients, in VASP (167 atoms): 3,464 s on 16 vCPUs (AMD EPYC)."]}